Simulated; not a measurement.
{"title": "TiF₄ leaving (*F)(*O)TiF₃, on bare anatase TiO₂(101) (after 4 HF)", "sort": "desorption of a product", "process": "chemical etching, by neutral molecules or atoms in a vacuum, with no ions, light or solvent", "equation": "(*F)(*O)TiF₃ → the surface without it + TiF₄(g)", "notation": "A star marks an atom that is bound to the rest of the solid, a dot a dangling bond, and (g) one molecule or atom in the gas.", "surface": "bare anatase TiO₂(101). The surface had already been through *Ti + *O + HF(g) → *Ti–F + *O–H. Then came *TiF + *O + HF(g) → *TiF–F + *O–H. Then came *TiF₂ + *O + HF(g) → *TiF₂–F + *O–H. Then came *TiF₃ + *O + HF(g) → *TiF₃–F + *O–H. Each earlier step gave the lowest such product that a search found, whatever its barrier. A freer search of one of those steps ended with another bond broken, and the search for this step didn't start from that form, whatever its energy.", "series": [{"series": "A surface atom desorbs with its end groups (the earlier steps: 4 × HF on one cation; what leaves with it: F₄)", "what_changes": "the surface and its site", "here": "bare anatase TiO₂(101); Ti"}, {"series": "A surface atom desorbs with its end groups (the surface: bare anatase TiO₂(101); the earlier steps: 4 × HX on one Ti; what leaves with it: X₄; the atom: Ti)", "what_changes": "the halogen X", "here": "F"}], "method": {"slab": "The slab was cut from the bulk crystal, with 4 corrugated layers, of which the lowest is held. Its back is bare and relaxed. For this record DFT relaxed all but the 36 held atoms of the slab's 152 (Ti₄₈H₄O₉₆F₄), in a periodic cell of 11.33 by 10.25 Å at 90° (1.16 nm²) that is 27.5 Å high.", "dft": "Plane-wave PAW DFT, with a cutoff of 570 eV (around which the plane waves fade out), the Γ point alone, Gaussian smearing of 0.01 eV and a dipole correction. Each gas is one molecule in a box, at the same cutoff. Structures were converged on r²SCAN+rVV10's own forces, to 0.03 eV/Å unless a doubt says otherwise, by our optimiser, in which a learned potential only chooses the next point. Each energy is then a single point with a search for lower electronic states, magnetic ones included. The values in HSE06-D3(BJ), rev-vdW-DF2, RPBE and ωB97M-V are such single points on r²SCAN+rVV10's structures, and not those methods' own minima or saddles. RPBE has no dispersion term, so can put a state that dispersion binds, as it does a large adsorbed molecule, far too high.", "search": "Paths were searched with the potential PET-MAD (PET-MAD-S 1.6, learned from r²SCAN without spin), with D3(BJ) added. From 1 choice of reacting atoms it relaxed 112 poses with the bonds half made, tried to climb from 19 of them to saddles, and drove the bonds from 10 other starts, and found 28 paths, repeats included. 6 of the lowest paths were then tried in DFT. The record gives the lowest, preferring those without side reactions. Each saddle has a negative curvature in DFT, and was followed down on both sides. A lower path, or another reaction altogether, may exist. Beside those counts, a second search from 38 new starts, with another learned potential, offered DFT two further paths. The path that is given came from it. The lowest product was also sought by a second search, from new starts. DFT also relaxed another form of the surface before the step, which this case's own runs had met.", "zero_point_terms": "They are harmonic, from the vibrations of 13 atoms at and around the reacting bonds, with all the others held.", "warnings": "The optimiser's points go through the program's interface for dynamics, which can warn of a trajectory's energy whenever the search jumps to an unrelated structure. A real change of electronic state at a given structure shows against its single point, and is then listed as a doubt."}, "known_errors": ["This sort of step hasn't been checked against measurements. Where 17 saddles from the same search were set against experiments, mostly for small molecules on silicon and metals, r²SCAN+rVV10's energy from the gas was off by 0.38 eV on average (70% of their mean size), and too low in 16.", "In a random 44 steps with a whole barrier, a harder search from another seed moved that by a mean 0.04 eV (3%), and lowered no highest saddle by over 0.05 eV, but in two it found only a barrier 0.3 or 0.5 eV (5 or 48%) higher. Of eight with a partial or stray path, it lowered one by 1.05 eV (75% of those barriers' mean). Of 11 with no barrier, it gave a saddle in one. ", "Energies are electronic ones, extrapolated to no smearing, with no zero-point, thermal or entropy terms and no spin–orbit coupling. They hold for this slab and coverage, and the slab's size wasn't varied for this case.", "A surface that earlier steps prepared may not be in its lowest form. "], "reacting_bonds": {"mechanism_searched": "The reacting Ti atom and its F₄ are drawn away from every atom that holds them. They may rest on others before they desorb.", "site_and_mechanism": "directly", "bonds_to_break": ["Ti133–O140", "F149–Ti134"]}, "outcome": "Two saddles were found on the path. After that the atoms had to be dragged into the product's bonding, and fell out of it when they were let go, so the path's end is no minimum. The path's end lies 1.26 eV above saddle 2, so the whole step needs more than its barrier. The step's largest rise is from intermediate 2 to the products apart.", "values": [{"quantity": "barrier, for a part of the step", "definition": "The energy of saddle 2 less that of intermediate 1. It's the path's largest rise from a minimum to a later saddle.", "eV": {"r²SCAN+rVV10": 0.35, "HSE06-D3(BJ)": 0.37, "rev-vdW-DF2": 0.31, "RPBE": 0.22, "ωB97M-V": 0.38}, "agreement": "The slab's 4 methods with dispersion span 0.07 eV, or 20% of r²SCAN+rVV10's value.", "zero_point_term_to_add_eV": {"r²SCAN+rVV10": -0.01}}, {"quantity": "largest rise", "definition": "Each method's own largest rise from one state to a later one, between the reactants and the products, among the states that it calculated. In r²SCAN+rVV10 it's from intermediate 2 to the products apart.", "eV": {"r²SCAN+rVV10": 1.84, "HSE06-D3(BJ)": 1.74, "rev-vdW-DF2": 1.36, "RPBE": 0.29, "ωB97M-V": 1.79}, "agreement": "The slab's 4 methods with dispersion span 0.48 eV, or 26% of r²SCAN+rVV10's value.", "zero_point_term_to_add_eV": {"r²SCAN+rVV10": -0.02}}, {"quantity": "reaction energy"}, {"quantity": "reaction energy, from a lower form of the surface"}], "notes": ["Where two minima follow each other on the path, the saddle between them wasn't located. They can differ in conformation or in bonding.", "A separate search over sites and conformers found no product of this equation alone that lies more than 0.05 eV below this path's.", "No rate is given, since the barrier or the vibrations that were calculated don't support one."], "states": {"about": "All of these are r²SCAN+rVV10's, unless a key names another method. An atom's number is its place in the cell, and a bonded neighbour is any atom within about 1.3 times the sum of the covalent radii, which at a saddle can be a mere contact. Energies count from the surface before the step, with any arriving gas far away. An imaginary wavenumber is from DFT's curvature along a direction that the optimiser's model gave, so its size is a lower limit. Stiff vibrations are the harmonic ones above 1300 cm⁻¹, of the atoms around the reacting bonds alone. A slab's gap and edges are those of the whole thin slab at its k-points, surface states and underside included, so they aren't the material's own. Where a molecule has no bound empty level, its LUMO is a state of its box. The dipole is the whole cell's, and is positive where its positive end is on top.", "in_order": [{"state": "the surface before the step", "is": "a minimum", "energy_eV": 0.0, "lengths_Å": {"Ti133–O140": 1.88, "F149–Ti134": 2.0}, "stiff_vibrations_per_cm": [3193], "bonded_neighbours_Å": {"Ti133": "F147 1.75, F151 1.77, F145 1.81, F149 2.03, O140 1.88", "Ti134": "O110 1.86, O130 1.90, O125 1.91, O128 1.99, O140 2.01, F149 2.00", "O140": "Ti133 1.88, Ti116 1.92, Ti134 2.01", "F149": "Ti134 2.00, Ti133 2.03"}, "bader_charges_e": {"Ti133": 2.44, "Ti134": 2.38, "O140": -1.19, "F149": -0.72}, "gap_eV": {"r²SCAN+rVV10": 2.89, "HSE06-D3(BJ)": 4.03}, "band_edges_from_the_vacuum_eV": {"r²SCAN+rVV10": {"highest_filled": -8.04, "lowest_empty": -5.15}, "HSE06-D3(BJ)": {"highest_filled": -8.79, "lowest_empty": -4.76}}, "dipole_e_Å": -0.13}, {"state": "the path's start", "is": "a minimum", "energy_eV": -0.03, "lengths_Å": {"Ti133–O140": 1.87, "F149–Ti134": 2.02}, "stiff_vibrations_per_cm": [3327], "bonded_neighbours_Å": {"Ti133": "F147 1.75, F151 1.78, F145 1.81, F149 2.02, O140 1.87", "Ti134": "O110 1.87, O130 1.89, O125 1.90, O128 2.00, O140 2.01, F149 2.02", "O140": "Ti133 1.87, Ti116 1.92, Ti134 2.01", "F149": "Ti134 2.02, Ti133 2.02"}, "bader_charges_e": {"Ti133": 2.44, "Ti134": 2.38, "O140": -1.19, "F149": -0.72}, "gap_eV": {"r²SCAN+rVV10": 2.9, "HSE06-D3(BJ)": 4.03}, "dipole_e_Å": -0.09}, {"state": "saddle 1", "is": "a saddle", "energy_eV": 0.07, "lengths_Å": {"Ti133–O140": 1.88, "F149–Ti134": 2.49}, "imaginary_wavenumber_per_cm": 39, "stiff_vibrations_per_cm": [3316], "bonded_neighbours_Å": {"Ti133": "F147 1.74, F151 1.78, F149 1.87, F145 1.94, O140 1.88", "Ti134": "O110 1.79, O130 1.90, O125 1.93, O128 1.97, O140 1.99, F149 2.49", "O140": "Ti133 1.88, Ti116 1.92, Ti134 1.99", "F149": "Ti133 1.87, Ti134 2.49"}, "bader_charges_e": {"Ti133": 2.45, "Ti134": 2.35, "O140": -1.19, "F149": -0.7}, "gap_eV": {"r²SCAN+rVV10": 2.9, "HSE06-D3(BJ)": 4.03}, "dipole_e_Å": -0.09, "other_bonds_since_the_reactants": "Ti135–F145 formed"}, {"state": "intermediate 1", "is": "a minimum", "energy_eV": -0.28, "lengths_Å": {"Ti133–O140": 1.8, "F149–Ti134": 4.5}, "stiff_vibrations_per_cm": [3214], "bonded_neighbours_Å": {"Ti133": "F149 1.75, F151 1.80, F145 1.94, F147 1.99, O140 1.80", "Ti134": "O110 1.77, O130 1.88, O125 1.88, O128 1.96, O140 2.05", "O140": "Ti133 1.80, Ti134 2.05, Ti116 2.13", "F149": "Ti133 1.75"}, "bader_charges_e": {"Ti133": 2.43, "Ti134": 2.31, "O140": -1.19, "F149": -0.6}, "gap_eV": {"r²SCAN+rVV10": 2.89, "HSE06-D3(BJ)": 4.03}, "dipole_e_Å": -0.04, "other_bonds_since_the_reactants": "Ti135–F145 and Ti137–F147 formed"}, {"state": "saddle 2", "is": "a saddle", "energy_eV": 0.08, "lengths_Å": {"Ti133–O140": 1.97, "F149–Ti134": 5.41}, "imaginary_wavenumber_per_cm": 68, "stiff_vibrations_per_cm": [3281], "bonded_neighbours_Å": {"Ti133": "F149 1.77, F151 1.77, F145 1.84, F147 1.94, O140 1.97", "Ti134": "O110 1.77, O130 1.89, O125 1.94, O128 1.97, O140 1.99", "O140": "Ti133 1.97, Ti134 1.99, Ti116 1.99", "F149": "Ti133 1.77"}, "bader_charges_e": {"Ti133": 2.46, "Ti134": 2.32, "O140": -1.22, "F149": -0.6}, "gap_eV": {"r²SCAN+rVV10": 2.89, "HSE06-D3(BJ)": 4.03}, "dipole_e_Å": -0.08, "other_bonds_since_the_reactants": "Ti135–F145 and Ti137–F147 formed"}, {"state": "intermediate 2", "is": "a minimum", "energy_eV": -0.3, "lengths_Å": {"Ti133–O140": 2.15, "F149–Ti134": 5.83}, "stiff_vibrations_per_cm": [3269], "bonded_neighbours_Å": {"Ti133": "F151 1.75, F149 1.78, F147 1.89, F145 1.90, O131 2.14, O140 2.15", "Ti134": "O110 1.78, O130 1.90, O140 1.94, O128 1.96, O125 1.99", "O140": "Ti134 1.94, Ti116 1.95, Ti133 2.15", "F149": "Ti133 1.78"}, "bader_charges_e": {"Ti133": 2.46, "Ti134": 2.32, "O140": -1.2, "F149": -0.61}, "gap_eV": {"r²SCAN+rVV10": 2.89, "HSE06-D3(BJ)": 4.03}, "dipole_e_Å": -0.15, "other_bonds_since_the_reactants": "O131–Ti133, Ti135–F145 and Ti137–F147 formed"}, {"state": "the path's end", "is": "no minimum, but the point to which the atoms were dragged", "energy_eV": 1.33, "lengths_Å": {"Ti133–O140": 4.17, "F149–Ti134": 6.63}}, {"state": "the surface after the step", "is": "a minimum", "stiff_vibrations_per_cm": [3391], "bonded_neighbours_Å": {"Ti134": "O110 1.78, O140 1.83, O130 1.91, O128 1.97, O125 2.01", "O140": "Ti134 1.83, Ti116 1.84"}, "bader_charges_e": {"Ti134": 2.29, "O140": -1.06}, "gap_eV": {"r²SCAN+rVV10": 2.9, "HSE06-D3(BJ)": 4.04}, "band_edges_from_the_vacuum_eV": {"r²SCAN+rVV10": {"highest_filled": -7.35, "lowest_empty": -4.45}, "HSE06-D3(BJ)": {"highest_filled": -8.08, "lowest_empty": -4.04}}, "dipole_e_Å": 0.33}, {"state": "the leaving gas", "is": "a molecule of TiF₄", "bonded_neighbours_Å": {"Ti133": "F151 1.75, F145 1.75, F149 1.75, F147 1.75", "F149": "Ti133 1.75"}, "bader_charges_e": {"Ti133": 2.42, "F149": -0.61}, "homo_lumo_gap_eV": {"r²SCAN+rVV10": 6.94, "HSE06-D3(BJ)": 8.61}}]}, "structures": {"about": "Positions in Å of the reacting groups and the atoms that hold them, with the vacuum along +z. The minima and saddles are r²SCAN+rVV10's. The slab is periodic in its plane, so two bonded atoms may be printed a cell apart.", "the path's start": "O110 5.74 2.02 16.52; Ti116 5.69 3.90 17.25; O125 5.67 -0.83 17.41; O128 3.78 0.57 18.08; O130 7.58 0.55 18.19; Ti133 4.94 2.64 20.58; Ti134 5.74 0.96 18.05; Ti135 3.73 6.08 17.91; Ti137 7.56 6.17 17.94; O140 5.56 2.81 18.83; F145 4.17 4.27 20.43; F147 6.17 2.92 21.80; F149 5.56 0.79 20.06; F151 3.47 1.86 21.18", "saddle 1": "O110 5.74 2.00 16.47; Ti116 5.71 3.98 17.17; O125 5.66 -0.78 17.43; O128 3.80 0.56 18.18; O130 7.53 0.59 18.27; Ti133 4.80 3.08 20.48; Ti134 5.70 1.06 18.00; Ti135 3.71 6.02 18.02; Ti137 7.59 6.20 17.93; O140 5.50 2.89 18.74; F145 4.07 4.77 19.87; F147 6.00 3.72 21.56; F149 5.25 1.27 20.43; F151 3.25 2.75 21.31", "saddle 2": "O110 5.70 2.01 16.43; Ti116 5.74 3.96 17.13; O125 5.68 -0.78 17.41; O128 3.89 0.57 18.33; O130 7.54 0.59 18.27; Ti133 5.56 4.04 20.38; Ti134 5.75 1.09 17.93; Ti135 3.70 6.05 17.94; Ti137 7.58 6.14 18.11; O140 5.74 2.87 18.80; F145 4.08 5.06 19.96; F147 7.19 4.92 19.81; F149 5.98 4.70 21.96; F151 4.86 2.61 21.15", "the surface after the step": "O110 5.72 1.95 16.42; Ti116 5.68 3.78 17.38; O125 5.68 -0.94 17.41; O128 3.88 0.47 18.24; O130 7.56 0.48 18.22; Ti134 5.74 1.01 17.92; Ti135 3.70 6.02 17.84; Ti137 7.55 6.10 17.92; O140 5.64 2.61 18.79"}, "run_times": ["search for the lowest product with the learned potential PET-MAD and D3(BJ), 6 runs (146 to 152 atoms): 379 to 862 s each on 16 vCPUs (AMD EPYC, Intel Xeon).", "r²SCAN+rVV10 relaxation, with the learned potential PET-MAD choosing the steps, 19 runs (144 to 152 atoms): 45 to 221 s each on 16 vCPUs (AMD EPYC, Intel Xeon).", "r²SCAN+rVV10 single point, with a search for lower electronic states, 26 runs (144 to 152 atoms): 91 to 207 s each on 16 vCPUs (AMD EPYC, Intel Xeon).", "r²SCAN+rVV10 relaxation of a molecule in the DFT code, with the learned potential PET-MAD choosing the steps, 3 runs (2 to 5 atoms): 11 to 24 s each on 8 vCPUs (AMD EPYC).", "r²SCAN+rVV10 single point of a molecule in the DFT code, with a search for lower electronic states, 3 runs (2 to 5 atoms): 17 to 25 s each on 8 vCPUs (AMD EPYC).", "relaxations with the learned potential PET-MAD and D3(BJ) (152 atoms): 382 s on 8 vCPUs (AMD EPYC).", "search for the step's paths with the learned potential PET-MAD and D3(BJ) (152 atoms): 3,015 s on 16 vCPUs (Intel Xeon).", "starts for a second search with the learned potential PET-MAD and D3(BJ) (152 atoms): 427 s on 8 vCPUs (AMD EPYC).", "searches for saddles and their ends with a learned potential, and not DFT (152 atoms): 121 s on one shared H100.", "single points on a second search's paths with the learned potential PET-MAD and D3(BJ) (152 atoms): 139 s on 4 vCPUs (AMD EPYC).", "r²SCAN+rVV10 search for saddles and their ends in the DFT code, with the learned potential PET-MAD choosing the steps (152 atoms): 1,896 s on 16 vCPUs (AMD EPYC).", "first guesses at the step's saddles with the learned potential PET-MAD and D3(BJ) (152 atoms): 371 s on 16 vCPUs (Intel Xeon).", "relaxations with a learned potential, and not DFT (147 atoms): 15 s on one shared H100.", "checks of the proposed structures with the learned potential PET-MAD and D3(BJ) (152 atoms): 83 s on 8 vCPUs (AMD EPYC).", "rev-vdW-DF2 single point of a molecule in the DFT code, with a search for lower electronic states (5 atoms): 18 s on 8 vCPUs (Intel Xeon).", "RPBE single point of a molecule in the DFT code, with a search for lower electronic states (5 atoms): 6 s on 8 vCPUs (AMD EPYC).", "HSE06-D3(BJ) single point of a molecule in the DFT code, with a search for lower electronic states (5 atoms): 14 s on 8 vCPUs (AMD EPYC).", "ωB97M-V single point of a molecule in the DFT code, with a search for lower electronic states (5 atoms): 31 s on 8 vCPUs (AMD EPYC).", "rev-vdW-DF2 single point, with a search for lower electronic states, 2 runs (152 atoms): 49 to 96 s each on 16 vCPUs (AMD EPYC, Intel Xeon 6975P-C).", "RPBE single point, with a search for lower electronic states, 2 runs (152 atoms): 36 to 73 s each on 16 vCPUs (AMD EPYC, Intel Xeon 6975P-C).", "HSE06-D3(BJ) single point, with a search for lower electronic states (152 atoms): 20 s on one H200.", "ωB97M-V single point, with a search for lower electronic states, 2 runs (152 atoms): 39 to 44 s each on one H100.", "rev-vdW-DF2 single points on 6 structures in the DFT code, with a search for lower electronic states (152 atoms): 284 s on 16 vCPUs (AMD EPYC).", "RPBE single points on 6 structures in the DFT code, with a search for lower electronic states (152 atoms): 245 s on 16 vCPUs (AMD EPYC).", "HSE06-D3(BJ) single points on 6 structures in the DFT code, with a search for lower electronic states (152 atoms): 129 s on one H200.", "ωB97M-V single points on 6 structures in the DFT code, with a search for lower electronic states (152 atoms): 216 s on one H200.", "r²SCAN+rVV10 force constants by finite differences in the DFT code, 7 runs (147 to 152 atoms): 399 to 788 s each on 16 vCPUs (AMD EPYC).", "r²SCAN+rVV10 force constants by finite differences in the DFT code (5 atoms): 129 s on 8 vCPUs (Intel Xeon).", "HSE06-D3(BJ) single point, with a search for lower electronic states (152 atoms): 26 s on one H100."]}